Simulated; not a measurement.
{"formula": "Cd2(SO4)(OH)2", "space_group": "C2/c", "property": "point defect", "of": {"defect": "Li on Cd's site"}, "method": {"name": "DD-RSH-CAM supercell at one k-point, with the atoms held where r²SCAN left them after a search in PBEsol, and corrected for its size", "program": "VASP 6.6.1, with our DFT code for the band gap and the permittivities, and pydefect 0.10.1 for the correction", "known_error": "Four deep acceptors' levels were 0.4 to 1.2 eV deeper than measured."}, "notes": ["Charges from +1 to −1 were calculated, in a supercell of 88 atoms whose images lie 10.1 Å apart. There, at one mean-value k-point, away from Γ, VASP relaxed ten defect structures with PBEsol, and then, with r²SCAN, the best at each charge that the defect held. A relaxation stops, often at its first step in the second functional, once it is predicted to gain under 4 meV more in the first or 8 meV in the second, and that gain is counted. One that runs out of steps may have up to 50 meV left. The size correction (after Kumagai and Oba) uses a static permittivity of 7.0 to 8.1 by axis.", "VASP then ran DD-RSH-CAM on four of the defect's structures and on the perfect cell, with the atoms held. Those are the states that were stable in r²SCAN or might become so, and the hybrid hasn't tested any other charge. The valence-band top is the perfect cell's highest level, moved by r²SCAN's step from its k-point to the true top, and the gap of 6.9 eV is DD-RSH-CAM's by our DFT code. DD-RSH-CAM's share of exact exchange falls from 100% at short range to 34% at long range, which is the inverse of the crystal's electronic permittivity, and is half way between at 0.3 Å.", "This Li has no valence electron left to give once the defect's charge is −1, so at +1 the further holes are on the host's atoms. Only the nearest neighbours are listed, so longer bonds may be left out.", "The remaining notes are on the crystal's structure and ground state.", "The gap in r²SCAN is typically 20 to 30% too narrow, by our tests."], "caution": "Some of these results are doubtful; see the notes after them.", "structure": {"cell": {"a": 11.602, "b": 7.753, "c": 6.485, "beta": 116.74}, "sites": [["Cd", "8f", 0.2487, 0.0974, 0.1866], ["H", "8f", 0.0904, 0.1398, 0.6931], ["S", "4e", 0, 0.3132, 0.25], ["O", "8f", 0.0417, 0.2056, 0.108], ["O", "8f", 0.1093, 0.4248, 0.4058], ["O", "8f", 0.1816, 0.1335, 0.7995]], "relaxed_in": "r²SCAN", "starting_structure": "a calculated one from the Materials Project"}, "values": {"host_band_gap_eV": 6.92, "stable_charges": [1, 0, -1], "further_charges_may_be_stable": true, "transition_levels": [{"charges": "+1/0", "above_valence_band_eV": 1.75, "below_conduction_band_eV": 5.17}, {"charges": "0/-1", "above_valence_band_eV": 2.61, "below_conduction_band_eV": 4.31}]}, "ground_state": {"method": "r²SCAN", "program": "our DFT code", "energy_above_hull_meV_per_atom": 0, "magnetic_order": "none"}, "notes_on_the_results": {"notes": ["As the Fermi level rises through the gap, the defect's charge goes from +1 to 0, then −1. (+1/0) lies 1.75 eV above the valence-band top and 5.17 eV below the conduction-band bottom. (0/−1) lies 2.61 eV above the valence-band top and 4.31 eV below the conduction-band bottom.", "Counting from the valence-band top, the study from r²SCAN's energies, in HSE06's gap of 4.6 eV, has (0/−1) at 1.61 eV. That puts (0/−1) 2.96 eV below HSE06's conduction-band bottom. That study's energy at a charge of 0 isn't plain r²SCAN's, whose self-interaction tends to spread a carrier. The trapped hole's energy is taken from its orbital, as calculated in the same structure without that carrier.", "At a charge of −1, it has 5 O at 2.07 to 2.55 Å and 2 H at 2.47 to 2.55 Å, where Cd had 6 O at 2.20 to 2.41 Å and 2 H at 2.62 Å (of which 1 O is now 2.74 Å away), and lies 0.3 Å off the site. At a charge of 0, with one unpaired electron and 92% of the atoms' spin on one O, it has 4 O at 1.93 to 2.26 Å and 1 H at 2.33 Å, where Cd had 6 O at 2.20 to 2.41 Å and 2 H at 2.62 Å (of which 1 H is now 3.17 Å away and 2 O are now 2.66 to 2.99 Å away), and lies 0.4 Å off the site. At a charge of +1, it has 4 O at 1.87 to 2.09 Å and 2 H at 2.14 to 2.41 Å, where Cd had 6 O at 2.20 to 2.41 Å and 2 H at 2.62 Å (of which 2 O are now 2.59 to 3.13 Å away), and lies 0.9 Å off the site, and one H atom has moved 1.8 Å off its site, and two O have formed a bond of 1.47 Å.", "At a charge of +1, DD-RSH-CAM leaves a force of 2.8 eV/Å, net of any in the perfect cell, on an atom, so that state might gain up to some tenths of an eV by relaxing. With self-interaction taken out, the study in r²SCAN traps a hole 1.61 eV from the valence-band top, at a charge of 0. Methods can differ by half an eV or more on such a carrier, even on one structure.", "No starting structure put a second hole into the first one's distortion, so a state with two may lie lower than any here, which would deepen its level or add one.", "In the study in r²SCAN, the last hole at a charge of +1 is bound hardly more deeply, if at all, than one that traps itself in the perfect crystal, which gains 0.66 eV with its self-interaction avoided. So it may belong or pass to the host, and that charge may not be stable. In our tests on nine oxides of Zn, Cd or main-group metals, DD-RSH-CAM's gap was always wider than the measured one, by 0.7 eV on average. So this gap may be too wide, and levels may lie nearer one edge or both than is given."]}, "run_times": {"this_property": ["Our DFT code, r²SCAN DFPT permittivity and Born charges with their ground state (22 atoms, 36 k-points, further k-points of its own for the field's response): 24 s on 16 vCPUs (AMD EPYC).", "Our DFT code, RPA@r²SCAN dielectric matrix at one q-point with its ground state (22 atoms, 2 k-points, 1,087 empty bands, 150 eV screening cutoff): 32 s on 16 vCPUs (Intel Xeon).", "Our DFT code, DD-RSH-CAM single point (22 atoms, 3×3×3 k-mesh): 43 s on 16 vCPUs (AMD EPYC).", "Our DFT code, DD-RSH-CAM's screened stand-in single point with band energies (22 atoms, 3×3×3 k-mesh, bands at 1 k-point): 1.8 min on 16 vCPUs (Intel Xeon).", "Our DFT code, r²SCAN single point (22 atoms, 36 k-points): 15 s on 4 vCPUs (Intel Xeon).", "Our DFT code, HSE06 single point with band energies (22 atoms, 3×3×3 k-mesh, bands at 1 k-point): 52 s on 16 vCPUs (AMD EPYC).", "Our DFT code, r²SCAN single point with band energies (22 atoms, 75 k-points, bands at 4 k-points): 21 s on 4 vCPUs (Intel Xeon).", "Our DFT code, r²SCAN DFPT Γ-point phonons, permittivity and Born charges with their ground state (22 atoms, 36 k-points, further k-points of its own for the field's response): 46 s on 16 vCPUs (AMD EPYC).", "pydefect, finite-size charge corrections, 21 runs: 2 to 4 s each on 4 vCPUs, summing to 49 s.", "Its runs, timed or not, include those on the perfect crystal, and the semilocal search for the defect's structures."]}}